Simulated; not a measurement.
{"formula": "TlV2SbO8", "space_group": "Pnma", "property": "band gap", "method": {"name": "HSE06, without phonons or spin–orbit coupling, but for the values that name the coupling", "program": "dft"}, "notes": ["HSE06's band edges were sought on its k-mesh, at points where the ground state's bands lie at or near their edges, and where its own levels pointed to a narrower gap. So a place that symmetry doesn't fix is usually taken from those bands, and is only rough.", "The change that spin–orbit coupling makes to the gap is from HSE06 made self-consistent with it.", "Coordinates of k are in the reciprocal axes of the conventional cell.", "The remaining notes are on the crystal's structure and ground state.", "A measured crystal that otherwise matches it is reported with a distortion to a lower symmetry, which the calculated one lacks."], "values": {"band_gap_eV": 4.15, "gap_type": "direct", "valence_top_at": "near k = (0.06, 0.44, 0)", "conduction_bottom_at": "near k = (0.06, 0.44, 0)", "least_direct_gap_eV": 4.15, "band_gap_with_spin_orbit_eV": 4.14, "least_direct_gap_with_spin_orbit_eV": 4.14}, "structure": {"cell": {"a": 14.81, "b": 5.572, "c": 8.777}, "sites": [["Tl", "4c", 0.1116, 0.25, 0.0685], ["V", "4c", 0.2179, 0.25, 0.483], ["V", "4c", 0.4776, 0.25, 0.7947], ["Sb", "4c", 0.3752, 0.25, 0.1726], ["O", "4c", 0.1323, 0.25, 0.3714], ["O", "4c", 0.3163, 0.25, 0.374], ["O", "4c", 0.3922, 0.25, 0.6807], ["O", "4c", 0.4441, 0.25, 0.9817], ["O", "8d", 0.0426, 0.5035, 0.7533], ["O", "8d", 0.2117, 0.5084, 0.5979]], "relaxed_in": "r²SCAN", "starting_structure": "a measured one from the Crystallography Open Database"}, "ground_state": {"method": "r²SCAN", "program": "dft", "energy_above_hull_meV_per_atom": 0, "band_gap_eV": 3.34, "band_gap_with_spin_orbit_eV": 3.34, "magnetic_order": "none"}, "notes_on_the_results": {"notes": ["The remaining notes are on the crystal's structure and ground state.", "The crystal's relaxation began in space group P2_1/c with 48 atoms in the primitive cell, and ended within 0.03 Å of the higher symmetry of space group Pnma."], "on_the_method": {"known_error": "In our tests on 35 oxides of early transition metals to which it gave over 4 eV, HSE06's gap was always wider than the measured one, mostly an edge of absorption, by 1.0 eV on average."}}, "run_times": {"this_property": ["HSE06 single point with band energies (48 atoms, 8 k-points, bands at 7 k-points): 37 s on 32 vCPUs (Intel Xeon).", "HSE06 single point with band energies (48 atoms, 6 k-points, bands at 2 k-points): 54 s on 16 vCPUs (Intel Xeon).", "HSE06+SOC single point with band energies (48 atoms, 6 k-points, bands at 2 k-points): 3.3 min on 32 vCPUs (AMD EPYC).", "Together these used 2.3 vCPU-hours."]}}